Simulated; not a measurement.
{"formula": "Bi2WO4(TeO3)2", "space_group": "C2/c", "property": "point defect", "of": {"defect": "Sb on Te's site"}, "method": {"name": "HSE06 supercell at one k-point, with the atoms held where r²SCAN+rVV10 left them after a search in PBEsol, and corrected for its size", "program": "VASP 6.6.1, with our DFT code for the band gap and the permittivities, and pydefect 0.10.1 for the correction"}, "notes": ["Charges from +1 to −1 were calculated, in a supercell of 90 atoms whose images lie 10.4 Å apart. There, at one mean-value k-point, away from Γ, VASP relaxed nine defect structures with PBEsol, and then, with r²SCAN+rVV10, the best at each charge that the defect held. A relaxation stops, often at its first step in the second functional, once it is predicted to gain under 4 meV more in the first or 8 meV in the second, and that gain is counted. One that runs out of steps may have up to 50 meV left. The size correction (after Kumagai and Oba) uses a static permittivity of 17 to 32 by axis.", "Only the nearest neighbours are listed, so longer bonds may be left out.", "In such a compound of Bi and W, HSE06's gap may be too wide as well as too narrow, and the levels' depths err with it.", "The remaining notes are on the crystal's structure and ground state.", "Without spin–orbit coupling, a wide gap in r²SCAN+rVV10 of an oxide of Bi is typically within about 10% of the measured edge of absorption.", "With spin–orbit coupling a gap in r²SCAN+rVV10 is usually too narrow, so it needn't be nearer the real one than the gap without."], "caution": "The crystal's structure or ground state is in some doubt; see the notes after the results.", "structure": {"cell": {"a": 12.478, "b": 5.584, "c": 12.224, "beta": 91.19}, "sites": [["Bi", "8f", 0.0921, 0.2443, 0.0463], ["W", "4e", 0, 0.8142, 0.25], ["Te", "8f", 0.1928, 0.2682, 0.3581], ["O", "8f", 0.0021, 0.0961, 0.8998], ["O", "8f", 0.0761, 0.3942, 0.4383], ["O", "8f", 0.1101, 0.3849, 0.7409], ["O", "8f", 0.1156, 0.1096, 0.2453], ["O", "8f", 0.2186, -0.0024, 0.4499]], "relaxed_in": "r²SCAN+rVV10", "starting_structure": "a calculated one from the Materials Project"}, "values": {"host_band_gap_eV": 3.9, "stable_charges": [1, -1], "transition_levels": [{"charges": "+1/-1", "above_valence_band_eV": 1.39, "below_conduction_band_eV": 2.52}]}, "ground_state": {"method": "r²SCAN+rVV10", "program": "our DFT code", "energy_above_hull_meV_per_atom": 0, "magnetic_order": "none"}, "notes_on_the_results": {"notes": ["VASP then ran HSE06 on four of the defect's structures and on the perfect cell, with the atoms held. Those are the states that were stable in r²SCAN or might become so, and the hybrid hasn't tested any other charge. The valence-band top is the perfect cell's highest level, moved by r²SCAN's step from its k-point to the true top, and the gap of 3.9 eV is HSE06's by our DFT code. These values leave out spin–orbit coupling, which narrows the ground state's gap by 0.27 eV.", "As the Fermi level rises through the gap, the defect's charge goes from +1 to −1. (+1/−1) lies 1.39 eV above the valence-band top and 2.52 eV below the conduction-band bottom. It takes more than one electron at once (negative U), and there the charge 0 lies 0.42 eV higher.", "Counting from the valence-band top, the study from r²SCAN+rVV10's energies, in the same gap, has (+1/−1) at 1.35 eV.", "At a charge of −1, it has 3 O at 1.98 to 2.01 Å, where Te had 3 O at 1.90 Å. At a charge of +1, it has 5 O at 1.93 to 2.14 Å, where Te had 3 O at 1.90 Å, and lies 0.3 Å off the site, and one O atom has moved 1.0 Å towards the defect's site.", "The remaining notes are on the crystal's structure and ground state.", "The ground state's band edges weren't searched for again with spin–orbit coupling, so its gap with that may be too wide."], "on_the_method": {"known_error": "Twenty donors' levels were 0.13 eV from measured ones on average, but the eight deeper than 0.1 eV were 0.3 off and the worst 1.2."}}, "run_times": {"this_property": ["Our DFT code, r²SCAN single point (30 atoms, 24 k-points): 17 s on 4 vCPUs (AMD EPYC).", "Our DFT code, r²SCAN single point (30 atoms, 108 k-points): 17 s on 16 vCPUs (AMD EPYC).", "Our DFT code, r²SCAN single point with band energies, 2 runs (30 atoms, 24 k-points): 10 s (bands at 44 k-points) and 10 s (bands at 12 k-points) on 16 vCPUs (AMD EPYC).", "Our DFT code, HSE06 single point with band energies (30 atoms, 24 k-points, bands at 1 k-point): 2.9 min on 16 vCPUs (AMD EPYC).", "Our DFT code, r²SCAN single point with band energies (30 atoms, 60 k-points, bands at 4 k-points): 19 s on 16 vCPUs (Intel Xeon).", "Our DFT code, r²SCAN DFPT Γ-point phonons, permittivity and Born charges with their ground state (30 atoms, 24 k-points, further k-points of its own for the field's response): 1.8 min on 16 vCPUs (Intel Xeon).", "pydefect, finite-size charge corrections, 16 runs: 2 to 4 s each on 4 vCPUs, summing to 40 s.", "Its runs, timed or not, include those on the perfect crystal, and the semilocal search for the defect's structures."]}}